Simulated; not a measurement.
{"formula": "Sr6BiAl(BO3)6", "space_group": "R-3", "property": "quasiparticle band gap", "method": {"name": "G₀W₀ from r²SCAN, without phonons or spin–orbit coupling, but for the values that name the coupling", "program": "dft", "known_error": "In our tests on nine simple compounds of Tl, Pb or Bi, G₀W₀ from r²SCAN was 0.3 eV too wide on average with spin–orbit coupling."}, "notes": ["For the gap with spin–orbit coupling, each band edge is moved as the coupling moves it in r²SCAN.", "Excitons absorb light below this gap: by some tens of meV in a covalent semiconductor, by up to several tenths of an eV in an oxide, and by 1 to 4 eV where molecular ions or separate groups, such as NO₂⁻ or VO₄³⁻, hold them.", "The DFT code gives the quasiparticle levels, and our own scripts extrapolate them in plane waves and k-points and interpolate them onto a denser mesh of k-points.", "Coordinates of k are in the reciprocal axes of the conventional cell."], "structure": {"cell": {"a": 12.234, "c": 9.146}, "sites": [["Sr", "18f", 0.0419, 0.472, 0.3039], ["Bi", "3a", 0, 0, 0], ["Al", "3b", 0, 0, 0.5], ["B", "18f", 0.0572, 0.1914, 0.2471], ["O", "18f", 0.0073, 0.2619, 0.1965], ["O", "18f", 0.0322, 0.866, 0.1572], ["O", "18f", 0.0386, 0.1485, 0.3896]], "relaxed_in": "r²SCAN", "starting_structure": "a calculated one from the Materials Cloud three-dimensional crystals database, as copied in the data set Massive Atomic Diversity"}, "values": {"band_gap_eV": 6.75, "gap_type": "indirect, but nearly direct", "valence_top_at": "near k = (0, 1, 0.05)", "conduction_bottom_at": "zone-boundary point k = (0.5, 0, 0.5)", "least_direct_gap_eV": 6.77, "least_direct_gap_at": "zone-boundary point k = (0.5, 0.5, 0)", "numerical_error_eV": 0.1, "quasiparticle_weight_at_valence_top": 0.8, "quasiparticle_weight_at_conduction_bottom": 0.84, "gap_between_the_same_states_in_r²SCAN_eV": 4.77, "gap_between_the_same_states_with_bare_exchange_eV": 12.8, "band_gap_with_spin_orbit_eV": 5.72, "least_direct_gap_with_spin_orbit_eV": 5.76}, "ground_state": {"method": "r²SCAN", "program": "dft", "energy_above_hull_meV_per_atom": 0, "band_gap_eV": 4.77, "band_gap_with_spin_orbit_eV": 3.72, "magnetic_order": "none"}, "notes_on_the_results": {"notes": ["Other k-points, in another valley or along a flat band, lie so near an edge in energy that whether the gap is direct is too close to tell. Taken at face value, the valence band is 0.02 eV lower at the zone-boundary point k = (0.5, 0.5, 0) than at a point near k = (0, 1, 0.05), and the conduction band is about as high at the zone-boundary point k = (0.5, 0.5, 0) as at the zone-boundary point k = (0.5, 0, 0.5).", "On 16 k-points, with the screening and the empty bands cut off at 100 eV, G₀W₀'s gap is an unconverged 6.31 eV. Extrapolating the mesh, from 8 and 16 points, changes that by −0.01 eV. Extrapolating the basis, by runs with harder PAW files and cutoffs of up to 260 eV on a coarser mesh, and by a remainder that is fitted to higher cutoffs in small cells, changes it by +0.45 eV. An edge lies between the mesh's points, where the correction is interpolated. The numerical error is about ±0.10 eV, mostly from the basis."]}, "run_times": {"this_property": ["G₀W₀@r²SCAN quasiparticle energies with their ground state, 3 runs (32 atoms): from 17 s (2×2×2 k-mesh, 999 bands, 100 eV screening cutoff) to 38 s (1 k-point, 3,872 bands, 260 eV screening cutoff) on 16 vCPUs (AMD EPYC), summing to 83 s.", "G₀W₀@r²SCAN quasiparticle energies with their ground state, 3 runs (32 atoms, 1 k-point): from 14 s (999 bands, 100 eV screening cutoff) to 51 s (2,012 bands, 165 eV screening cutoff) on 4 vCPUs (AMD EPYC), summing to 92 s.", "r²SCAN single point with band energies, 2 runs (32 atoms, 3×3×3 k-mesh): 9 s (bands at 2 k-points) and 20 s (bands at 3 k-points) on 4 vCPUs (Intel Xeon).", "r²SCAN+SOC single point with band energies (32 atoms, 3×3×3 k-mesh, with a search for the band edges over many further k-points): 4 s on one H100 GPU.", "Together these used 30 vCPU-minutes and 4 s of an H100."]}}